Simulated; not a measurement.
{"formula": "LaYNBr3", "space_group": "C2/m", "property": "refractive index and optical absorption", "method": {"name": "r²SCAN+rVV10 by independent particles, moved to HSE06's gap, without excitons, local fields, phonons or spin–orbit coupling", "program": "dft", "known_error": "In our tests on 54 crystals with direct gaps over 1.2 eV, it missed the refractive index measured below the gap by 3% on average, while Abbe numbers were about a quarter too high, and absorption near the edge was often only half the measured."}, "notes": ["Local fields would lower the index and the absorption most for light polarised perpendicular to its layers. In our tests on four layered semiconductors, that index less the one within the layers was 0.2 to 0.6 too high, so a large birefringence may be half the real one, and a small one many times too small or of the wrong sign. r²SCAN+rVV10 misplaces the f levels of La, so the transitions from or to them are unreliable.", "The onsets share the error of HSE06's gap. In our tests on 150 semiconductors to which it gave 1 to 4 eV, HSE06 missed the measured gap by 0.3 eV on average, and was up to about 1 eV too narrow in ionic ones.", "Coordinates of k are in the reciprocal axes of the conventional cell.", "The remaining notes are on the crystal's structure and ground state.", "The gap of a halide in r²SCAN+rVV10 is typically 25 to 35% too narrow, by our tests."], "structure": {"cell": {"a": 16.925, "b": 3.999, "c": 11.217, "beta": 119.67}, "sites": [["La", "4i", 0.1331, 0, 0.2874], ["Y", "4i", 0.4181, 0, 0.0424], ["N", "4i", 0.4303, 0, 0.8517], ["Br", "4i", 0.0585, 0, 0.7534], ["Br", "4i", 0.2222, 0, 0.1101], ["Br", "4i", 0.3429, 0, 0.4828]], "relaxed_in": "r²SCAN+rVV10", "starting_structure": "a calculated one from the Open Quantum Materials Database"}, "values": {"refractive_index_at_long_wavelengths": 2.06, "electronic_permittivity": 4.24, "refractive_index_at_589_nm": 2.13, "refractive_index_at_589_nm_by_polarisation": {"at 17° from a": 2.09, "along b": 2.12, "at 47° from c": 2.17}, "birefringence_at_long_wavelengths": 0.063, "birefringence_at_589_nm": 0.077, "abbe_number": 21, "onset_of_direct_absorption_at_1_per_μm_eV": 3.54, "onset_above_band_gap_eV": 0.71, "onset_of_direct_absorption_at_10_per_μm_eV": 4.11, "direct_absorption_at_589_nm_per_μm": 0, "efficiency_of_an_ideal_solar_cell_0.5_μm_thick_by_direct_absorption_percent": 0.8}, "ground_state": {"method": "r²SCAN+rVV10", "program": "dft", "energy_above_hull_meV_per_atom": 42, "magnetic_order": "none"}, "notes_on_the_results": {"notes": ["Every transition is moved up by 0.68 eV, which makes the least direct gap 3.45 eV, as in HSE06. The band gap in HSE06 is 2.83 eV, and without phonons nothing is absorbed between the two.", "The transition across r²SCAN+rVV10's least direct gap, at the zone-boundary point k = (1, 0, −0.5), is forbidden or nearly so: its Kane energy 2|p|²/m is under 0.01 eV. The first transition at that point whose mean Kane energy is 1 eV or more lies 1.87 eV higher.", "Some polarisation reaches 1 per μm at 3.52 eV, and at 3.69 eV all of them do, a spread of 0.17 eV. The first polarisation lies at 25° from a and the last along b, 90° apart.", "Up to 10 eV, the mean ε₂, smoothed by 0.1 eV, has peaks of 5.3 at 6.4 eV and 6.6 at 8.6 eV.", "Sunlight (AM1.5G) offers 2.9 mA/cm² above the band gap of 2.83 eV, of which a film 500 nm thick on a mirror, with no reflection at its front, absorbs 0.4 by direct transitions. With only the radiative loss of a perfect absorber with that gap, a film's efficiency would be 0.8%. With so indirect a gap a real film also absorbs with a phonon's help, as silicon does, and could be far more efficient."]}, "run_times": {"this_property": ["HSE06 single point with band energies (12 atoms, 36 k-points, bands at 3 k-points): 12 s on 16 vCPUs (AMD EPYC).", "r²SCAN+rVV10 single point with independent-particle optics (12 atoms, 60 k-points, 15-point k-mesh for the optics, 142 bands, k·p interpolation between the k-points): 94 s on 4 vCPUs (Intel Xeon).", "r²SCAN+rVV10 single point with independent-particle optics (12 atoms, 60 k-points, 1 k-point for the optics, 60 empty bands): 50 s on 4 vCPUs (Intel Xeon).", "Together these used 13 vCPU-minutes."]}}